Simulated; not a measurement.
{"property": "core-level binding energies and their shifts (XPS)", "surface": "bare Cu(100)", "species": "GeH4 (germane), after a reaction on the surface. It is split into GeH3 (bonded to the surface's Cu) and H (bonded to the surface's Cu). Within the adsorbate 1 Ge–H bond opened.", "structure_from": "r²SCAN+rVV10 in our DFT code relaxed it, after a search with a learned potential. That search was for the whole adsorbate and met this product on the way, so other products may lie lower, and the barrier to it wasn't calculated. In that functional it lies at -1.52 eV from the clean slab and the free adsorbate.", "series": ["Core levels of the products of the adsorption of the hydrides of Ge, As, Se and Br on bare Cu(100), changing the element", "Core levels of the products of the adsorption of the compounds MH4 on bare Cu(100), changing the central atom M"], "slab": "The slab was cut from the bulk crystal, with 4 atomic layers. The lowest 2 are held at the bulk's places. Here its cell has 64 Cu, Ge and 4 H in all, on 1.01 nm², which makes 0.99 of the added species per nm².", "definition": "A binding energy is the energy that takes one electron out of that atom's core shell, with the other electrons relaxed and the nuclei held, as in the main line of an X-ray photoelectron spectrum (XPS). It counts from the Fermi level. For a shift from a gas, the clean face's work function is added. A shift is this line less the other, so that a positive one is a higher binding energy. Its initial-state part is the change in the depth of the shell's Kohn–Sham level without a hole, and its final-state part is the rest, which is negative where the hole is better screened. Satellites, multiplets and vibrations are left out.", "method": "Plane-wave PAW DFT in VASP 6.6.1, in r²SCAN, RPBE and PBEsol, all on that one structure, with a cutoff of 450 eV, real-space projectors, Gaussian smearing of 0.15 eV, a shifted 4×4 mesh, and the Coulomb kernel cut off across the vacuum. The PAW files are Cu, Ge_d and H. Each energy is the difference of two self-consistent total energies, with and without the hole (ΔSCF). The hole is spherical and has no spin, and the rest of the core is frozen. The runs have no spin. The electron goes to the Fermi level. Our own classical correction, for a charge and its mirror image with the calculated dipole, takes out the repulsion of the hole's periodic images. Ge's 3d shell is in the valence, so a hole in its 3p shell stands in for one in 3d. Charges are Bader's, from critic2, and count the hole's own. They're only a rough guide to a shift, since a hole makes its atom's basin swell, and the border between two atoms of one element moves easily. So a species' gain of Bader electrons overstates what the hole draws from the slab, most of all where its atom is bonded to the surface. A bond here is a distance within about 0.4 Å of the sum of two covalent radii.", "scale": "The calculation gives only differences, so each functional is made to match one measured line of each element, which no shift depends on: Ge 3d5/2 at 36.85 eV in GeH4 gas (our estimate from the unresolved doublet's 36.9 eV in Perry and Jolly, 1973, on a later calibration); Cu 2p3/2 at 932.7 eV from the Fermi level in copper (as given by the X-Ray Data Booklet).", "known_errors": "Our lab check was on faces of metals, clean and with atoms or small molecules. r²SCAN missed 19 measured shifts of the substrate's own top atoms by 0.07 eV on average, or 20% of their mean size (RPBE by 0.06 eV and PBEsol by 0.06 eV), and by 0.1 at most, and had the right sign in 15 of the 15 of 0.2 eV or more. It missed 34 binding energies by 0.20 eV on average, or 0.05% (RPBE by 0.26 eV and PBEsol by 0.27 eV), and by 0.7 at most. In a change of those from one species or surface to another it missed by 0.29 eV, or 23% of the changes' mean size. That met our own marks. It had no case like this one, with such a species on this sort of substrate, so these values' errors may be larger. On the molecules by which we chose the PAW files, r²SCAN's shifts differed on average from those of all-electron PySCF, whose whole core relaxes, by 0.04 eV for Ge (1%; 5 molecules; 0.10 eV in the final-state part alone) and 0.09 eV for Cu (16%; 3 molecules; 0.10 eV in the final-state part alone). In tests on Al, Cu or Ru, a line moved by 0.02 eV on average and 0.07 at most with the holes twice as far apart, at the same coverage (6 holes, in PBEsol); by 0.01 eV on average and 0.02 at most with a finer k-mesh (6 holes, in PBEsol); by 0.04 eV on average and 0.14 at most with a cutoff of 600 eV and exact projectors (6 holes, in r²SCAN). At the top of a tall species the holes' distance moved one by 0.11 eV. No thicker slab of a metal was tested. No shift of a surface species from a free molecule was checked against measurements, and such a one also has the error of the face's vacuum level. The lines are for this coverage, and include the field of the species in the other cells. In three PBEsol tests outside metals, a quarter of the coverage moved a line by 0.14 to 0.37 eV, or 14 to 27% of the species' change to the vacuum level. A line also depends on its structure: bonds 0.02 Å shorter moved one molecule's Hf 4f by 0.22 eV.", "substrate": {"about": "Its own lines are of a hole in a supercell of 64 atoms of the bulk crystal, at the slab's calculated lattice. The scales' crystals have lattices of their own, so even a pure metal's line can differ a little from the one that sets its scale.", "binding_energy_eV": {"Cu 2p3/2": {"r²SCAN": 932.8, "RPBE": 932.81, "PBEsol": 932.81}}, "clean_face's_work_function_eV": {"r²SCAN": 4.59, "RPBE": 4.37, "PBEsol": 4.68}, "work_function_with_the_species_in_r²SCAN_eV": 4.46}, "lines": [{"line": "Ge 3d5/2", "atom": "Ge1", "which_is": "Ge in GeH3, bonded to 3 H, and to 4 Cu of the surface", "atoms_like_it_with_itself": 1, "bond_lengths_ang": {"H": [1.53, 1.69, 1.69], "surface Cu": [2.48, 2.48, 2.48, 2.49]}, "height_over_the_clean_face's_outermost_heavy_atom_ang": 1.7, "binding_energy_eV": {"r²SCAN": 29.59, "RPBE": 29.69, "PBEsol": 29.64}, "shifts": [{"from": "free GeH4's Ge bonded to 4 H", "eV": {"r²SCAN": -2.67, "RPBE": -2.79, "PBEsol": -2.53}, "initial-state_part_in_r²SCAN_eV": 0.86, "final-state_part_in_r²SCAN_eV": -3.53}], "in_r²SCAN": {"bader_charge_without_and_with_the_hole_e": [0.69, 0.54], "species'_gain_of_bader_electrons_with_the_hole": 0.88, "correction_for_the_hole's_images_already_included_eV": 0.0}}, {"line": "Cu 2p3/2", "atom": "Cu2", "which_is": "surface Cu bonded to H and 8 Cu, and to Ge of the species", "atoms_like_it_with_itself": 3, "bond_lengths_ang": {"H": [1.65], "Cu": "2.45 to 2.73", "species Ge": [2.48]}, "height_over_the_clean_face's_outermost_heavy_atom_ang": 0.1, "binding_energy_eV": {"r²SCAN": 932.97, "RPBE": 932.97, "PBEsol": 932.98}, "shifts": [{"from": "the substrate's own line", "eV": {"r²SCAN": 0.16, "RPBE": 0.16, "PBEsol": 0.17}, "initial-state_part_in_r²SCAN_eV": 0.06, "final-state_part_in_r²SCAN_eV": 0.1}], "in_r²SCAN": {"bader_charge_without_and_with_the_hole_e": [0.08, 0.57], "range_of_the_like_atoms'_initial-state_shifts_from_this_one_eV": [-0.08, 0.02], "correction_for_the_hole's_images_already_included_eV": 0.0}}, {"line": "Cu 2p3/2", "atom": "Cu3", "which_is": "surface Cu bonded to H and 8 Cu", "atoms_like_it_with_itself": 3, "bond_lengths_ang": {"H": [1.89], "Cu": "2.46 to 2.53"}, "height_over_the_clean_face's_outermost_heavy_atom_ang": 0.0, "binding_energy_eV": {"r²SCAN": 932.62, "RPBE": 932.62, "PBEsol": 932.62}, "shifts": [{"from": "the substrate's own line", "eV": {"r²SCAN": -0.19, "RPBE": -0.19, "PBEsol": -0.19}, "initial-state_part_in_r²SCAN_eV": -0.43, "final-state_part_in_r²SCAN_eV": 0.24}], "in_r²SCAN": {"bader_charge_without_and_with_the_hole_e": [0.05, 0.52], "correction_for_the_hole's_images_already_included_eV": 0.0}}, {"line": "Cu 2p3/2", "atom": "Cu4", "which_is": "surface Cu bonded to 8 Cu, and to Ge of the species", "atoms_like_it_with_itself": 1, "bond_lengths_ang": {"Cu": "2.49 to 2.61", "species Ge": [2.49]}, "height_over_the_clean_face's_outermost_heavy_atom_ang": 0.0, "binding_energy_eV": {"r²SCAN": 932.72, "RPBE": 932.73, "PBEsol": 932.72}, "shifts": [{"from": "the substrate's own line", "eV": {"r²SCAN": -0.09, "RPBE": -0.08, "PBEsol": -0.09}, "initial-state_part_in_r²SCAN_eV": -0.25, "final-state_part_in_r²SCAN_eV": 0.16}], "in_r²SCAN": {"bader_charge_without_and_with_the_hole_e": [0.0, 0.47], "correction_for_the_hole's_images_already_included_eV": 0.0}}], "agreement_of_the_functionals": {"shifts_whose_sign_they_agree_on": 3, "shifts_whose_sign_they_disagree_on": 0, "other_shifts_within_0.1_eV_of_zero_in_one_or_more": 1, "their_mean_span": "0.07 eV, or 9% of the shifts' mean size"}, "clean_face's_top_atoms'_binding_energies_in_r²SCAN_eV": ["Cu bonded to 8 Cu, 0.0 Å deep: 932.43", "Cu bonded to 12 Cu, 1.7 Å deep: 932.76"], "structure": {"about": "In Å, with z along the outward normal. The atoms with lines are numbered, and the rest of the species and the slab's nearest atoms follow.", "cell_ang": [[10.07, 0.0, 0.0], [0.0, 10.07, 0.0], [0.0, 0.0, 19.0]], "atoms": ["Ge1 0.00 0.00 0.00", "Cu2 1.37 -1.26 -1.64", "Cu3 -1.28 3.82 -1.72", "Cu4 1.24 1.34 -1.70", "H 0.01 0.25 1.51", "H 1.21 -1.18 0.00", "H -1.20 -1.19 0.01", "Cu -1.36 -1.26 -1.64", "H -2.52 2.55 -1.06", "Cu 3.82 -1.22 -1.75", "Cu -1.25 1.36 -1.65", "Cu 2.51 -2.47 -3.46", "Cu 2.50 2.55 -3.47", "Cu 1.25 3.83 -1.75", "Cu -3.76 3.81 -1.70", "Cu -1.26 6.31 -1.75", "Cu -0.01 5.07 -3.47", "Cu 1.27 -3.76 -1.75", "Cu 0.00 2.56 -3.50", "Cu -2.52 5.08 -3.49", "Cu -0.01 0.03 -3.45", "Cu 2.50 0.04 -3.47", "Cu -2.50 2.55 -3.52", "Cu 3.78 1.30 -1.76", "Cu 0.01 -2.45 -3.44", "Cu 6.26 -1.21 -1.75", "Cu 3.78 -3.73 -1.75", "Cu -3.76 1.32 -1.72", "Cu 3.77 3.82 -1.74", "Cu -1.26 3.82 -5.27", "Cu -3.77 6.34 -1.75"]}, "run_times": ["the ground state of a slab in VASP, in PBEsol and then RPBE and then r²SCAN (69 atoms): 1,357 s on 16 vCPUs (Intel Xeon).", "a core hole of a slab in VASP, in PBEsol and then RPBE and then r²SCAN, 4 runs (69 atoms): 1,218 to 1,669 s each on 16 vCPUs (AMD EPYC, Intel Xeon)."]}